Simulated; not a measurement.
{"formula": "HfSe3", "space_group": "P2_1/m", "property": "self-trapping of a carrier as a small polaron", "of": {"carrier": "hole"}, "method": {"name": "r²SCAN+rVV10 supercell at one k-point, searched from several distortions in PBEsol, with the carrier's self-interaction avoided by taking its energy from an orbital of the distorted, neutral cell and its forces from a run with a twentieth of it", "program": "VASP 6.6.1, with our DFT code for the permittivities", "known_error": "In 34 cases in oxides and halides, of which only three were free holes, it agreed with measurement on whether a carrier traps itself."}, "notes": ["The values leave out spin–orbit coupling.", "The remaining notes are on the crystal's structure and ground state.", "With spin–orbit coupling a gap in r²SCAN+rVV10 is usually too narrow, so it needn't be nearer the real one than the gap without."], "caution": "The crystal's structure or ground state is in some doubt; see the notes after the results.", "values": {"trapping_energy_eV": 0.0}, "structure": {"cell": {"a": 5.404, "b": 3.726, "c": 9.464, "beta": 97.66}, "sites": [["Hf", "2e", 0.214, 0.25, 0.3435], ["Se", "2e", 0.047, 0.25, 0.8259], ["Se", "2e", 0.6117, 0.25, 0.8307], ["Se", "2e", 0.7372, 0.25, 0.4469]], "relaxed_in": "r²SCAN+rVV10", "starting_structure": "a calculated one from the Materials Project"}, "ground_state": {"method": "r²SCAN+rVV10", "program": "our DFT code", "energy_above_hull_meV_per_atom": 0, "magnetic_order": "none"}, "notes_on_the_results": {"notes": ["The supercell has 48 atoms, and its images lie 10.3 Å apart. In that cell, at one mean-value k-point, away from Γ, VASP relaxed six starting distortions with PBEsol, in which none bound the hole, and then the likeliest of them with r²SCAN+rVV10. In r²SCAN+rVV10, at that k-point, the undistorted cell's highest filled orbital is 78% on Se and 22% on Hf, counting only what lies within spheres about the atoms.", "No self-trapped hole was found. From the likeliest starting structure it spread too far to count as localised in both functionals, even when the forces that it exerts on the atoms were artificially increased. So the trapping energy is given as 0. A large polaron, wider than the cell, isn't ruled out.", "A starting distortion around a single atom was calculated for Se and Hf. A lower state may have been missed, since the starting structures covered two of the three sites of Se.", "The remaining notes are on the crystal's structure and ground state.", "At its size, the gap in r²SCAN+rVV10 is typically 20 to 40% too narrow, by our tests, and can be under half the real one."]}, "run_times": {"this_property": ["Our DFT code, r²SCAN single point, 2 runs (8 atoms): 7 s (48 k-points) and 14 s (210 k-points) on 4 vCPUs (AMD EPYC).", "Our DFT code, r²SCAN single point with band energies (8 atoms, 126 k-points, bands at 191 k-points): 7 s on 16 vCPUs (AMD EPYC).", "Our DFT code, r²SCAN single point with band energies, 2 runs (8 atoms, 126 k-points): 10 s (bands at 19 k-points) and 12 s (bands at 24 k-points) on 4 vCPUs (AMD EPYC).", "Our DFT code, r²SCAN DFPT Γ-point phonons, permittivity and Born charges with their ground state (8 atoms, 126 k-points, 840-point k-mesh for the density and further k-points of its own for the field's response): 11 min on 16 vCPUs (AMD EPYC).", "pydefect, finite-size charge corrections: 3 s on 4 vCPUs (AMD EPYC)."]}}